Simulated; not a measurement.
{"series": "Loss of SMe from M(OMe)3(SMe) as a radical, in the gas", "what_changes": "the central atom, M", "about": "These values are gathered from the members' own records, and the series may have further members that aren't given here. A pair of members is compared in the methods that have both. The methods disagree on it if two put it in opposite orders, each by more than any stated margin, and it's otherwise too close to tell if one is within that margin. Signs are counted likewise. A percentage is null where the mean size is within the margin. Agreement between methods doesn't show that they're right.", "quantities": [{"quantity": "the reaction's enthalpy at 298 K, in kJ/mol", "methods_and_checks": [{"for": ["Ti(OMe)3(SMe)", "Zr(OMe)3(SMe)", "Hf(OMe)3(SMe)"], "about": "Single points, in Gaussian bases, on PBE0-D3(BJ) structures, with shared vibrational and spin–orbit terms. CCSD(T) is in a triple-zeta basis, with MP2's correction to quadruple zeta. A member may never have been made. The check that follows covers only the members that are marked as within it. On 30 measured transition metals' bond enthalpies (nearly all to F, Cl or methyl, and none of them to Zr or Hf), ωB97M-V is off by a mean of 18 kJ/mol (4.8%), and passes the marks that were set beforehand."}, {"for": ["Si(OMe)3(SMe)"], "about": "Single points, in Gaussian bases, on PBE0-D3(BJ) structures, with shared vibrational and spin–orbit terms. CCSD(T) is in a triple-zeta basis, with MP2's correction to quadruple zeta. A member may never have been made. The check that follows covers only the members that are marked as within it. On 36 measured main-group bond enthalpies (nearly all to H, halogens or alkyls, and none of them to Ga or In), ωB97M-V is off by a mean of 10 kJ/mol (3.1%), and passes the marks that were set beforehand."}], "members": [{"member": "Ti(OMe)3(SMe)", "ωB97M-V": 264.3, "PBE0-D3(BJ)": 274.9, "r²SCAN-D4": 297.0, "ωB97M(2)": 284.5, "CCSD(T)": 284.1}, {"member": "Zr(OMe)3(SMe)", "ωB97M-V": 350.2, "PBE0-D3(BJ)": 343.9, "r²SCAN-D4": 341.7, "ωB97M(2)": 350.6, "CCSD(T)": 350.3}, {"member": "Hf(OMe)3(SMe)", "ωB97M-V": 369.1, "PBE0-D3(BJ)": 359.2, "r²SCAN-D4": 356.1, "ωB97M(2)": 368.7, "CCSD(T)": 368.5}, {"member": "Si(OMe)3(SMe)", "ωB97M-V": 396.3, "PBE0-D3(BJ)": 376.4, "r²SCAN-D4": 367.3, "ωB97M(2)": 392.8, "CCSD(T)": 389.2}], "agreement": {"margin": 4.0, "all methods": {"on_each_member's_sign": {"agree": 4, "disagree": 0}, "on_each_pair's_order": {"agree": 6, "disagree": 0}}, "PBE0-D3(BJ) against ωB97M-V": {"on_each_member's_sign": {"agree": 4, "disagree": 0}, "on_each_pair's_order": {"agree": 6, "disagree": 0}, "mean_difference": -6.38, "mean_absolute_difference_as_percent_of_the_mean_size": 3.4, "mean_absolute_difference_in_changes_between_members_as_percent_of_their_mean_size": 22.9}, "r²SCAN-D4 against ωB97M-V": {"on_each_member's_sign": {"agree": 4, "disagree": 0}, "on_each_pair's_order": {"agree": 6, "disagree": 0}, "mean_difference": -4.45, "mean_absolute_difference_as_percent_of_the_mean_size": 6.0, "mean_absolute_difference_in_changes_between_members_as_percent_of_their_mean_size": 45.7}, "ωB97M(2) against ωB97M-V": {"on_each_member's_sign": {"agree": 4, "disagree": 0}, "on_each_pair's_order": {"agree": 6, "disagree": 0}, "mean_difference": 4.17, "mean_absolute_difference_as_percent_of_the_mean_size": 1.8, "mean_absolute_difference_in_changes_between_members_as_percent_of_their_mean_size": 17.3}, "CCSD(T) against ωB97M-V": {"on_each_member's_sign": {"agree": 4, "disagree": 0}, "on_each_pair's_order": {"agree": 6, "disagree": 0}, "mean_difference": 3.05, "mean_absolute_difference_as_percent_of_the_mean_size": 2.0, "mean_absolute_difference_in_changes_between_members_as_percent_of_their_mean_size": 19.6}}}, {"quantity": "the length of the bond that breaks, in Å", "methods_and_checks": ["Relaxed in PBE0-D3(BJ), in the DFT code. On 33 measured gas-phase bond lengths, PBE0-D3(BJ) is off by a mean of 0.009 Å (0.5%), and passes the marks that were set beforehand."], "members": [{"member": "Ti(OMe)3(SMe)", "PBE0-D3(BJ)": 2.31}, {"member": "Zr(OMe)3(SMe)", "PBE0-D3(BJ)": 2.464}, {"member": "Hf(OMe)3(SMe)", "PBE0-D3(BJ)": 2.45}, {"member": "Si(OMe)3(SMe)", "PBE0-D3(BJ)": 2.113}]}]}